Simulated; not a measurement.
{"formula": "Ag3InGa3", "space_group": "P6_3/mmc", "property": "Bader charges", "method": {"name": "r²SCAN, with Bader's analysis of the density", "program": "our DFT code", "known_error": "In our tests on over 100 crystals, our DFT code's and VASP's mean charges of an element differed by 0.01 e in the median, and by about 0.3 e at most, in perchlorates, where our DFT code's match a calculation with all the electrons."}, "notes": ["A Bader charge is not an oxidation state: in a salt it's usually smaller, and in an alloy it also counts how the atoms share the space.", "Our own script averages the atoms' charges, and gives any maximum of the density on a bond between two like atoms of a non-metal or metalloid to those atoms.", "Electrons between the atoms, as in an electride, count as an atom's unless the density has a maximum there."], "values": {"mean_charges_e": {"Ag": -0.24, "In": 0.5, "Ga": 0.08}, "mean_basin_volumes_Å3": {"Ag": 19.7, "In": 21.3, "Ga": 18.9}}, "structure": {"cell": {"a": 8.111, "c": 4.82}, "sites": [["Ag", "6h", 0.548, 0.096, 0.25], ["In", "2c", "1/3", "2/3", 0.25], ["Ga", "6h", 0.887, 0.774, 0.25]], "relaxed_in": "r²SCAN", "starting_structure": "a calculated one from the Alexandria database"}, "ground_state": {"method": "r²SCAN", "program": "our DFT code", "energy_above_hull_meV_per_atom": 114, "magnetic_order": "none"}, "run_times": {"this_property": ["Our DFT code, r²SCAN single point with Bader charges (14 atoms, 396 k-points): 68 s on 4 vCPUs (Intel Xeon)."]}}